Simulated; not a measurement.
{"formula": "Ag2CuTeS4", "space_group": "I-4", "property": "optical response and colour of a metal", "method": {"name": "r²SCAN", "program": "dft", "known_error": "In our tests on 21 metals, its reflectance near 633 nm missed the measured one by 4 percentage points in the median, but by 19 to 28 in copper, TiN and AuAl₂, and in an earlier test by 38 in VN."}, "notes": ["The spectrum is that of independent particles, without local fields or spin–orbit coupling. The free electrons' damping isn't calculated, but taken as 0.1 eV. The transitions between bands are smeared by 0.1 eV, and their lifetimes, which would smooth peaks and dips, are left out.", "A reflectance is a flat surface's at normal incidence, and the colour is that of its mirror reflection in daylight. They and ε are means over polarisations. The film is free-standing and has that mean ε, and the sunlight is AM1.5G. The sphere is far smaller than the wavelength, and a value for a range is a mean over photon energy.", "r²SCAN puts the filled d bands of Ag too high, so any transitions from them begin too low, in a true metal by some tenths of an eV.", "The lowest plasmon is taken as the first energy at which ε₁ rises through zero with an ε₂ under 2, or under 5 if that zero is sharp. The strongest peak of energy loss can lie far higher. Over 8 eV ε₁ often grazes zero, so the plasmon can be many eV wide, and another zero could have counted. Its energy hasn't been tested against measurement."], "values": {"unscreened_plasma_energy_of_free_electrons_eV": 1.79, "least_unscreened_plasma_energy_over_polarisations_eV": 1.48, "polarisation_of_plasmon_and_onset": "across c", "lowest_plasmon_eV": 15.05, "interband_onset_eV": null, "reflectance_percent": {"450 nm": 34, "550 nm": 40, "633 nm": 43, "650 nm": 42}, "permittivity_at_633_nm": {"ε1": 8.9, "ε2": 15}, "interband_ε2": {"0.5 eV": 11, "0.75 eV": 5.7, "1 eV": 5.3, "1.25 eV": 2.5, "1.5 eV": 5.2, "2 eV": 15, "3 eV": 7.7, "5 eV": 4.4}, "colour_CIELAB": {"L*": 69, "a*": 2, "b*": 9, "C*": 9}, "sunlight_absorbed_by_an_opaque_piece_percent": 66, "daylight_through_a_10_nm_film_percent": 37, "width_of_hyperbolic_range_eV": 0.0, "absorption_of_a_small_sphere_in_water_um2_per_um3": {"400 to 700 nm": 17, "700 to 1350 nm": 3.3}, "mean_interband_ε2_from_800_to_2500_nm": 5.3}, "structure": {"cell": {"a": 5.773, "c": 11.007}, "sites": [["Ag", "2a", 0, 0, 0], ["Ag", "2c", 0, 0.5, 0.25], ["Cu", "2b", 0, 0, 0.5], ["Te", "2d", 0, 0.5, 0.75], ["S", "8g", 0.2297, 0.2329, 0.6146]], "relaxed_in": "r²SCAN", "starting_structure": "a calculated one from the Alexandria database"}, "ground_state": {"method": "r²SCAN", "program": "dft", "energy_above_hull_meV_per_atom": 113, "magnetic_order": "none"}, "notes_on_the_results": {"notes": ["The free electrons' plasma energy is 1.79 eV (1.9 across c and 1.5 along c). The plasmon is given for light polarised across c, where the crystal conducts best. That polarisation's ε₁ first rises through zero at 0.64 eV, but with an ε₂ of 9.9 that is too damped to count as a plasmon. The lowest zero that is sharp, or has little loss, is the plasmon at 15.05 eV.", "Up to 8 eV, the mean ε₂ of the transitions between bands has local peaks of 15 at 2.0 eV and 7.0 at 7.4 eV. For light polarised across c, the ε₂ of the transitions between bands is already over 1 at 0.3 eV, the lowest energy that is looked at, so no onset is given. A clear window, in which it stays under 1 just above the plasmon, is looked for only where the plasmon lies under 5 eV.", "At 633 nm, depending on the polarisation, it reflects 39% across c and 49% along c, a contrast of 10 points.", "Between 0.5 and 5 eV, a small sphere of it in water absorbs with its most prominent peak at 3.88 eV, where its cross-section for each volume is 43 μm² per μm³ and ε is 0.67 + 4.4i for the polarisation that absorbs most. The sphere's plasmon needs ε₁ near −3.5 and a small ε₂.", "From 0.34 eV to 0.63 eV, ε₁ is negative for one polarisation and positive for another. But to count as hyperbolic it has to be larger in size than ε₂ in both, and no such range is 0.05 eV wide. Within that stretch it comes nearest at 0.50 eV, where ε is −2.6 + 13i across c and 2.7 + 15i along c."]}, "run_times": {"this_property": ["r²SCAN single point with independent-particle optics (8 atoms, 432 k-points, 101 bands, k·p interpolation between the k-points): 3.1 min on 4 vCPUs (Intel Xeon)."]}}